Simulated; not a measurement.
{"formula": "C2H8AsNO6", "space_group": "P2_1/c", "property": "Bader charges", "method": {"name": "r²SCAN+rVV10, with Bader's analysis of the density", "program": "our DFT code", "known_error": "In our tests on over 100 crystals, our DFT code's and VASP's mean charges of an element differed by 0.01 e in the median, and by about 0.3 e at most, in perchlorates, where our DFT code's match a calculation with all the electrons."}, "notes": ["Sites are numbered by element in the order of the structure's list, and are given only where an element's atoms differ by 0.05 e or more.", "A Bader charge is not an oxidation state: in a salt it's usually smaller, and in an alloy it also counts how the atoms share the space.", "Our own script averages the atoms' charges, and gives any maximum of the density on a bond between two like atoms of a non-metal or metalloid to those atoms.", "The remaining notes are on the crystal's structure and ground state.", "In a crystal of molecules, the gap in r²SCAN+rVV10 was typically 35 to 45% narrower than by G₀W₀ in our tests."], "structure": {"cell": {"a": 7.789, "b": 4.671, "c": 17.363, "beta": 91.82}, "sites": [["C", "4e", 0.2064, 0.2348, 0.0696], ["C", "4e", 0.2817, 0.1346, 0.4989], ["H", "4e", -0.0042, 0.2068, 0.8167], ["H", "4e", 0.091, 0.1158, 0.0524], ["H", "4e", 0.1708, 0.1037, 0.6114], ["H", "4e", 0.2619, 0.6687, 0.9266], ["H", "4e", 0.2814, 0.5884, 0.6486], ["H", "4e", 0.3845, 0.5927, 0.5647], ["H", "4e", 0.3698, 0.0828, 0.308], ["H", "4e", 0.4383, 0.1472, 0.1294], ["As", "4e", 0.25, 0.5319, 0.2944], ["O", "4e", 0.0902, 0.1112, 0.8487], ["O", "4e", 0.1786, 0.6612, 0.2105], ["O", "4e", 0.2094, 0.6082, 0.9781], ["O", "4e", 0.3465, 0.7231, 0.8513], ["O", "4e", 0.392, 0.2415, 0.7762], ["O", "4e", 0.3974, 0.2497, 0.965], ["N", "4e", 0.3332, 0.0372, 0.1057]], "relaxed_in": "r²SCAN+rVV10", "starting_structure": "a measured one from the Crystallography Open Database"}, "values": {"mean_charges_e": {"C": 1.0, "H": 0.47, "As": 2.83, "O": -1.24, "N": -1.16}, "charges_of_unlike_sites_e": {"C1": 0.28, "C2": 1.72, "H1": 0.66, "H2": 0.12, "H3": 0.14, "H4": 0.66, "H5": 0.52, "H6": 0.5, "H7": 0.66, "H8": 0.52}, "mean_basin_volumes_Å3": {"C": 6.7, "H": 2.8, "As": 8.0, "O": 16.9, "N": 12.4}}, "ground_state": {"method": "r²SCAN+rVV10", "program": "our DFT code", "energy_above_hull_meV_per_atom": 103, "magnetic_order": "none"}, "run_times": {"this_property": ["Our DFT code, r²SCAN+rVV10 single point with Bader charges (72 atoms, 70 k-points): 56 s on 16 vCPUs (Intel Xeon)."]}}